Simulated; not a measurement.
{"material": "amorphous SiO₂/largely crystalline HfO₂ with an oxide layer of 75% Dy and 25% Ce", "family": "dipole layers between amorphous silica and largely crystalline hafnia", "design": {"dopant": "Ce", "codopant": "Dy", "share": 75}, "added_cations_1e14_per_cm2": {"Ce": 1.81, "Dy": 5.44}, "method": "Learned potentials made this structure. NEP89 quenched the two films, and PET-MAD relaxed them, and then, with every mass set to 25 u, melted the middle of the stack at 5000 K, held it at 3200 K for 4.5 ps, cooled it to 1400 K in 9 ps and then to 100 K, and relaxed it. r²SCAN in our DFT code at 500 eV (PAW, Γ point, dipole correction) then relaxed it for up to 12 steps, towards 0.12 eV/Å. Atoms tagged 0 stayed where the potentials put them, and those tagged 2 moved as one body. The undoped stacks' and crystalline oxides' values were calculated beforehand in our DFT code, with the same PAW files. A threshold shift is the vacuum step of a blank, which is the same stack with a layer of HfO₂, less this stack's. The learned potential is poor for open 4f shells, so it melted Y in place of Dy, and only the DFT relaxation tells the two apart. There Dy is trivalent, with its 4f electrons held in the core, so their levels are left out of the gap.", "check_against_measurements": "This method missed its check: for six elements, differences between mean shifts were 0.32 V off, where 0.25 was allowed and predicting no change gives 0.44. That supports a large change's direction, and not its size. The other quantities are unchecked. No measured shift was compared for Ce. Measured with Dy alone, in other stacks: about −0.25 V from a 1 nm cap, of which an unknown share reached the interface (Van Elshocht et al., Journal of Vacuum Science and Technology B 27, 209, 2009).", "limits": "There is no silicon channel, gate metal or fixed charge, and the layer was put at the interface by hand. The potentials have no explicit long-range electrostatics. PET-MAD's energies favour large dipoles more than r²SCAN's do, so it probably exaggerates differences between layers. The slab's free faces can set its gap. The melt's height is fixed by an assumed volume for each oxide, which the added thickness mostly repeats.", "note": "This is one small glass. Its step scatters from glass to glass by 0.6 to 1.2 V, depending on the layer, so only the mean of many is a prediction. A state's shares are as our DFT code divides it among the atoms, and another division would give other shares.", "caution": "Some of these results are doubtful; see the notes after them.", "zero_of_the_shifts": "The blank only adds HfO₂ to HfO₂, which should shift nothing, yet its vacuum step lies 0.26 ± 0.05 V from that of the stack with no layer, for an unknown cause. So the zero of these shifts is unsure by about that much, and those from the blank were mostly more negative than the measured ones.", "threshold_shift_of_all_cells_V": {"mean": -0.515, "standard_error": 0.065, "cells": 123, "mean_from_the_stack_with_no_layer": -0.246}, "r2SCAN": {"vacuum_step_hafnia_less_silica_eV": -0.621, "slab_gap_eV": 1.405, "highest_filled_state_shares": {"O": 0.95, "Si": 0.0, "Hf": 0.03, "Dy": 0.01, "Ce": 0.0}, "lowest_empty_state_shares": {"O": 0.03, "Si": 0.0, "Hf": 0.0, "Dy": 0.0, "Ce": 0.97}, "threshold_shift_V": -0.807, "largest_force_left_eV_per_angstrom": 0.08, "dopants": {"Ce": {"effective_coordination_number": 3.61, "oxygen_bond_angstrom": 2.166, "share_of_its_oxygens_on_Si": 0.56, "share_of_its_oxygens_on_Hf": 0.44}, "Dy": {"effective_coordination_number": 5.27, "oxygen_bond_angstrom": 2.25, "share_of_its_oxygens_on_Si": 0.4, "share_of_its_oxygens_on_Hf": 0.6}}, "Si_O_Si_bridges": 42, "oxygens_on_one_Si": 12, "O_O_bonds": 0}, "structure_from_the_learned_potentials": {"cell_angstrom": [10.5, 10.5, 29.0], "elements": "O Si Si Si O O O Si O O O Si Si O Si O Si Si Si O Si O O Si O O O Si Si O O O O O Si O O Si O O Si O O O O Si O O Si O O O O Si O Si O O O Si Si O O Si O O O O O O O O O O O O O O O Hf O O O Hf O O O Hf O O Hf O Hf O O O O Hf O O O Hf O O Hf O O Hf Hf Hf O O O Hf O Hf O O O O O Hf Hf Hf Hf O O O Hf Hf O O Hf O O O Hf Hf Hf O Hf O O O Dy O O Dy O O Dy O O Ce O O O O Ce O O Dy Dy O Dy", "tags": "001111000001101110010001101001100011101001111100110101001111100011011110122121111112121212212111211222211221211221212212121221111222122211212221111111111111111111111", "positions_angstrom": [[3.377, 3.662, 5.769], [4.443, 4.417, 6.753], [7.212, 6.644, 8.897], [5.8, 1.345, 11.846], [5.611, 4.472, 15.852], [1.411, 6.585, 11.813], [4.053, 10.207, 8.217], [3.452, 9.07, 7.214], [10.32, 10.194, 5.582], [0.429, 7.787, 6.866], [9.6, 4.135, 7.08], [3.442, 9.064, 11.748], [4.945, 10.371, 9.548], [0.727, 4.237, 5.125], [6.133, 5.608, 14.819], [4.8, 1.177, 10.532], [0.806, 7.973, 11.139], [1.226, 7.245, 8.214], [0.24, 4.218, 8.199], [7.704, 5.937, 15.11], [5.361, 7.169, 6.697], [0.87, 9.965, 8.037], [9.397, 2.346, 5.092], [7.721, 7.515, 11.052], [0.877, 1.271, 9.803], [4.699, 8.564, 6.31], [7.307, 1.227, 11.188], [9.644, 3.925, 5.493], [10.428, 0.563, 8.712], [10.223, 8.568, 12.15], [9.111, 0.048, 9.529], [4.219, 6.012, 6.63], [7.773, 5.666, 7.724], [6.551, 6.678, 5.705], [1.444, 9.475, 16.091], [5.06, 4.131, 10.734], [10.456, 3.679, 9.697], [0.819, 9.331, 6.537], [2.244, 8.101, 16.49], [2.749, 7.837, 8.052], [1.814, 3.294, 5.972], [8.458, 7.522, 9.538], [3.451, 4.89, 12.63], [3.236, 10.169, 12.897], [5.964, 5.081, 13.255], [2.988, 6.203, 11.747], [6.019, 4.172, 6.36], [0.948, 5.666, 8.31], [7.67, 10.437, 10.235], [6.507, 10.32, 9.098], [9.992, 1.498, 7.459], [7.91, 7.107, 12.571], [1.41, 1.772, 5.561], [3.736, 4.301, 9.801], [2.364, 9.515, 6.086], [7.235, 5.285, 6.215], [1.976, 9.113, 11.075], [2.543, 3.312, 10.234], [0.53, 7.747, 9.583], [1.056, 2.728, 10.507], [4.972, 4.203, 12.358], [4.112, 3.984, 8.277], [5.928, 7.349, 8.225], [10.37, 1.303, 5.878], [6.647, 6.382, 10.43], [0.842, 2.536, 12.073], [1.483, 3.366, 7.57], [5.706, 0.256, 13.046], [4.574, 9.192, 10.602], [5.323, 2.649, 12.697], [3.28, 5.836, 10.18], [8.346, 4.826, 5.098], [7.192, 7.663, 17.556], [3.525, 5.21, 22.091], [0.024, 10.459, 22.088], [9.454, 8.93, 19.021], [7.024, 7.737, 21.901], [3.438, 5.414, 17.527], [0.475, 5.621, 14.466], [3.46, 9.377, 19.862], [5.464, 6.227, 20.318], [1.994, 0.907, 20.206], [3.815, 9.957, 18.066], [0.025, 3.736, 23.477], [1.46, 9.006, 19.725], [8.773, 2.442, 23.848], [5.029, 0.97, 20.26], [1.774, 1.073, 22.37], [3.582, 2.35, 17.757], [5.274, 7.695, 23.856], [3.525, 3.735, 23.473], [8.141, 8.96, 14.746], [5.276, 1.072, 22.371], [1.824, 3.982, 16.098], [7.565, 0.357, 17.539], [0.006, 1.5, 14.359], [3.523, 2.484, 21.887], [3.769, 3.489, 16.228], [3.11, 2.538, 14.443], [1.778, 4.882, 23.907], [3.524, 10.457, 22.085], [8.775, 6.328, 22.388], [1.774, 2.442, 23.841], [4.749, 3.901, 19.888], [3.531, 5.562, 19.496], [8.775, 10.139, 23.904], [0.025, 5.212, 22.095], [6.967, 7.385, 19.574], [0.024, 8.992, 23.483], [8.417, 5.716, 17.04], [0.421, 9.067, 14.85], [5.275, 2.441, 23.843], [0.017, 2.488, 21.89], [0.067, 3.781, 19.605], [5.275, 4.881, 23.906], [0.07, 7.405, 19.763], [0.016, 7.739, 21.902], [8.772, 7.696, 23.863], [8.779, 3.942, 20.363], [7.023, 2.485, 21.888], [10.418, 5.591, 18.469], [8.774, 1.075, 22.373], [6.977, 0.502, 19.44], [5.277, 6.324, 22.384], [7.026, 3.734, 23.476], [5.08, 9.582, 15.382], [9.767, 7.126, 16.451], [8.804, 0.701, 20.256], [4.179, 0.76, 14.563], [3.525, 8.99, 23.48], [7.027, 5.21, 22.093], [1.776, 10.138, 23.902], [0.167, 0.189, 19.256], [5.274, 10.137, 23.902], [1.772, 7.696, 23.855], [8.776, 4.883, 23.908], [6.844, 4.066, 20.03], [3.475, 2.334, 19.671], [7.025, 8.99, 23.482], [7.148, 5.38, 18.593], [1.775, 6.325, 22.385], [7.026, 10.457, 22.088], [3.522, 7.735, 21.899], [8.739, 6.718, 20.33], [1.082, 3.537, 14.136], [0.476, 10.108, 17.256], [5.334, 7.014, 14.966], [6.384, 8.684, 13.75], [3.836, 7.611, 19.004], [1.781, 6.388, 20.302], [1.278, 5.999, 16.524], [6.79, 2.483, 18.821], [2.123, 3.887, 19.801], [4.555, 8.26, 16.953], [3.77, 7.54, 12.295], [8.721, 3.855, 16.637], [7.414, 9.142, 11.224], [5.273, 1.894, 15.742], [0.818, 0.165, 13.267], [2.401, 0.064, 15.369], [0.02, 2.107, 18.676], [8.772, 9.139, 16.801], [7.165, 2.4, 16.693], [6.085, 9.172, 19.604], [9.559, 7.278, 14.085]]}, "structure_after_r2SCAN": {"cell_angstrom": [10.5, 10.5, 29.0], "elements": "O Si Si Si O O O Si O O O Si Si O Si O Si Si Si O Si O O Si O O O Si Si O O O O O Si O O Si O O Si O O O O Si O O Si O O O O Si O Si O O O Si Si O O Si O O O O O O O O O O O O O O O Hf O O O Hf O O O Hf O O Hf O Hf O O O O Hf O O O Hf O O Hf O O Hf Hf Hf O O O Hf O Hf O O O O O Hf Hf Hf Hf O O O Hf Hf O O Hf O O O Hf Hf Hf O Hf O O O Dy O O Dy O O Dy O O Ce O O O O Ce O O Dy Dy O Dy", "tags": "001111000001101110010001101001100011101001111100110101001111100011011110122121111112121212212111211222211221211221212212121221111222122211212221111111111111111111111", "positions_angstrom": [[3.377, 3.662, 5.769], [4.443, 4.417, 6.753], [7.222, 6.653, 8.874], [5.9, 1.291, 11.775], [5.964, 4.349, 15.699], [1.527, 6.593, 11.849], [4.053, 10.207, 8.217], [3.452, 9.07, 7.214], [10.32, 10.194, 5.582], [0.429, 7.787, 6.866], [9.6, 4.135, 7.08], [3.594, 9.026, 11.704], [5.014, 10.32, 9.504], [0.727, 4.237, 5.125], [6.511, 5.472, 14.675], [4.883, 1.127, 10.479], [0.952, 7.965, 11.116], [1.226, 7.245, 8.214], [0.24, 4.218, 8.199], [8.103, 5.732, 14.927], [5.361, 7.169, 6.697], [0.87, 9.965, 8.037], [9.397, 2.346, 5.092], [7.86, 7.463, 10.987], [0.866, 1.269, 9.814], [4.699, 8.564, 6.31], [7.4, 1.184, 11.109], [9.644, 3.925, 5.493], [10.428, 0.563, 8.712], [10.409, 8.625, 12.128], [9.154, -0.035, 9.501], [4.219, 6.012, 6.63], [7.773, 5.666, 7.724], [6.551, 6.678, 5.705], [1.796, 9.284, 15.96], [5.143, 4.08, 10.67], [10.49, 3.676, 9.71], [0.819, 9.331, 6.537], [2.661, 7.948, 16.33], [2.749, 7.837, 8.052], [1.814, 3.294, 5.972], [8.494, 7.535, 9.44], [3.669, 4.892, 12.646], [3.363, 10.182, 12.792], [6.248, 4.978, 13.113], [3.113, 6.179, 11.788], [6.019, 4.172, 6.36], [0.948, 5.666, 8.31], [7.722, 10.363, 10.198], [6.573, 10.233, 9.051], [9.992, 1.498, 7.459], [8.229, 6.997, 12.442], [1.41, 1.772, 5.561], [3.772, 4.273, 9.813], [2.364, 9.515, 6.086], [7.235, 5.285, 6.215], [2.151, 9.049, 10.982], [2.576, 3.29, 10.254], [0.55, 7.728, 9.598], [1.081, 2.716, 10.537], [5.146, 4.162, 12.294], [4.112, 3.984, 8.277], [5.928, 7.349, 8.225], [10.37, 1.303, 5.878], [6.722, 6.376, 10.418], [0.911, 2.489, 12.109], [1.483, 3.366, 7.57], [5.858, 0.161, 12.935], [4.713, 9.119, 10.549], [5.444, 2.591, 12.624], [3.346, 5.81, 10.21], [8.346, 4.826, 5.098], [7.599, 7.41, 17.394], [3.939, 4.934, 21.917], [0.437, 10.183, 21.914], [9.817, 8.668, 18.895], [7.437, 7.462, 21.726], [3.864, 5.22, 17.376], [0.831, 5.427, 14.399], [3.828, 9.146, 19.757], [5.876, 5.993, 20.139], [2.425, 0.632, 20.04], [4.195, 9.769, 17.97], [0.438, 3.46, 23.302], [1.839, 8.75, 19.594], [9.186, 2.167, 23.674], [5.433, 0.701, 20.091], [2.188, 0.797, 22.196], [3.986, 2.145, 17.584], [5.687, 7.419, 23.682], [3.939, 3.459, 23.299], [8.474, 8.789, 14.627], [5.69, 0.796, 22.196], [2.109, 3.812, 16.165], [7.894, 0.107, 17.357], [0.113, 1.265, 14.394], [3.936, 2.208, 21.713], [4.1, 3.38, 16.133], [3.315, 2.434, 14.396], [2.192, 4.607, 23.733], [3.938, 10.181, 21.91], [9.188, 6.052, 22.213], [2.187, 2.166, 23.667], [5.173, 3.652, 19.724], [3.948, 5.326, 19.345], [9.188, 9.863, 23.73], [0.439, 4.936, 21.921], [7.396, 7.126, 19.415], [0.437, 8.716, 23.309], [8.825, 5.474, 16.866], [0.776, 8.861, 14.721], [5.688, 2.165, 23.668], [0.43, 2.212, 21.715], [0.499, 3.545, 19.378], [5.688, 4.606, 23.732], [0.464, 7.158, 19.609], [0.429, 7.463, 21.727], [9.185, 7.42, 23.688], [9.221, 3.651, 20.171], [7.437, 2.21, 21.714], [10.788, 5.364, 18.25], [9.187, 0.8, 22.199], [7.365, 0.246, 19.271], [5.69, 6.048, 22.21], [7.439, 3.459, 23.301], [5.332, 9.456, 15.246], [10.135, 6.935, 16.282], [9.198, 0.446, 20.077], [4.414, 0.661, 14.486], [3.938, 8.715, 23.305], [7.44, 4.935, 21.918], [2.189, 9.862, 23.727], [0.556, -0.059, 19.14], [5.687, 9.862, 23.728], [2.185, 7.42, 23.68], [9.19, 4.608, 23.734], [7.281, 3.796, 19.864], [3.896, 2.084, 19.5], [7.438, 8.714, 23.308], [7.581, 5.117, 18.428], [2.188, 6.049, 22.21], [7.439, 10.182, 21.914], [3.936, 7.46, 21.725], [9.154, 6.427, 20.167], [1.204, 3.29, 14.304], [0.823, 9.844, 17.148], [5.767, 6.908, 14.84], [6.687, 8.609, 13.657], [4.217, 7.394, 18.856], [2.168, 6.116, 20.116], [1.658, 5.878, 16.397], [7.188, 2.227, 18.65], [2.544, 3.628, 19.638], [4.97, 8.103, 16.858], [3.892, 7.526, 12.311], [9.105, 3.615, 16.406], [7.521, 9.08, 11.223], [5.605, 1.785, 15.562], [0.97, 0.041, 13.208], [2.654, -0.037, 15.282], [0.462, 1.844, 18.511], [9.158, 8.92, 16.673], [7.521, 2.15, 16.524], [6.502, 8.911, 19.402], [9.888, 7.083, 13.964]]}, "notes_on_the_results": {"known_limit": "Where our DFT code holds a lanthanide's 4f shell in the core, it uses pslibrary's PAW files with an added f projector. That projector was set by agreement with VASP, so a repeat in VASP isn't wholly independent. "}, "run_times": ["melt and quench of 2 cells with the learned potential PET-MAD, 64 runs (165 atoms): 2,135 to 6,013 s each on 4 vCPUs (AMD EPYC, Intel Xeon).", "r²SCAN relaxation in our DFT code, 128 runs (165 atoms): 300 to 4,334 s each on 16 vCPUs (AMD EPYC, Intel Xeon).", "HSE06 single point in our DFT code, 4 runs (165 atoms): 596 to 1,143 s each on 16 vCPUs (AMD EPYC, Intel Xeon)."]}